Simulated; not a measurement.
{"formula": "Sc4CuZn2Al", "space_group": "R-3m", "property": "Bader charges", "method": {"name": "r²SCAN, with Bader's analysis of the density", "program": "our DFT code", "known_error": "In our tests on over 100 crystals, our DFT code's and VASP's mean charges of an element differed by 0.01 e in the median, and by about 0.3 e at most, in perchlorates, where our DFT code's match a calculation with all the electrons."}, "notes": ["Sites are numbered by element in the order of the structure's list, and are given only where an element's atoms differ by 0.05 e or more.", "A Bader charge is not an oxidation state: in a salt it's usually smaller, and in an alloy it also counts how the atoms share the space.", "Our own script averages the atoms' charges, and gives any maximum of the density on a bond between two like atoms of a non-metal or metalloid to those atoms.", "Electrons between the atoms, as in an electride, count as an atom's unless the density has a maximum there."], "values": {"mean_charges_e": {"Sc": 1.43, "Cu": -1.71, "Zn": -1.36, "Al": -1.29}, "charges_of_unlike_sites_e": {"Sc1": 1.41, "Sc2": 1.46}, "mean_basin_volumes_Å3": {"Sc": 12.2, "Cu": 24.4, "Zn": 23.7, "Al": 25.9}}, "structure": {"cell": {"a": 4.702, "c": 22.961}, "sites": [["Sc", "6c", 0, 0, 0.1202], ["Sc", "6c", 0, 0, 0.371], ["Cu", "3a", 0, 0, 0], ["Zn", "6c", 0, 0, 0.2462], ["Al", "3b", 0, 0, 0.5]], "relaxed_in": "r²SCAN", "starting_structure": "a calculated one from the Alexandria database"}, "ground_state": {"method": "r²SCAN", "program": "our DFT code", "energy_above_hull_meV_per_atom": 9, "magnetic_order": "none"}, "repeats": [{"of": "Bader's analysis", "report": ["The program critic2 divided VASP's r²SCAN density of our DFT code's structure among the atoms by Bader's method.", "Bader charges, in e, as each element's mean: Sc +1.42, Cu −1.69, Zn −1.35 and Al −1.28."]}], "run_times": {"this_property": ["Our DFT code, r²SCAN single point with Bader charges (8 atoms, 784 k-points): 12 s on 4 vCPUs (AMD EPYC)."]}}